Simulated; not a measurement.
{"formula": "Sc3Co8Ga", "space_group": "R3m", "property": "electric field gradients and quadrupole couplings", "method": {"name": "r²SCAN", "program": "dft", "known_error": "In our tests on 74 crystals, none a known magnet or with a U, 83 quadrupole couplings lay typically 10% from the measured ones, but small ones can be far off, and in four salts with nearly degenerate d orbitals Fe's Mössbauer splittings were mostly 1.6 to 3 times too large."}, "notes": ["The gradients are for atoms at rest. Vzz is the tensor's principal value of largest size. A coupling is the size of eQVzz/h, for the isotope's tabulated quadrupole moment Q (Stone, IAEA, INDC(NDS)-0833, 2021). A site's number counts its element's sites in the structure's order.", "The gradients are those of the magnetic state, whose order, uneven filling of the orbitals or slight distortion can give a site a gradient or an asymmetry that the structure's symmetry forbids. Where it makes a site's atoms differ, the largest is given. An NQR line leaves out the hyperfine field of that order, which would split it.", "The remaining notes are on the crystal's structure and ground state.", "r²SCAN puts the magnetic metals Cr, Fe and Co too low in energy beside many of their compounds, so one that has been made can seem unstable, most of all where that element is among its competing phases.", "r²SCAN can give a metal moments that are too large, or that the real one lacks, and can choose the wrong order."], "caution": "Some of these results are doubtful; see the notes after them.", "values": {"sites": {"Sc1": {"Vzz_1e21_V_per_m2": -0.08, "asymmetry": 0.0, "isotope": "45Sc", "quadrupole_coupling_size_MHz": 0.437, "highest_NQR_line_MHz": 0.094}, "Sc2": {"Vzz_1e21_V_per_m2": -0.35, "asymmetry": 0.0, "isotope": "45Sc", "quadrupole_coupling_size_MHz": 1.88, "highest_NQR_line_MHz": 0.403}, "Sc3": {"Vzz_1e21_V_per_m2": 0.53, "asymmetry": 0.0, "isotope": "45Sc", "quadrupole_coupling_size_MHz": 2.81, "highest_NQR_line_MHz": 0.602}, "Co1": {"Vzz_1e21_V_per_m2": -1.24, "asymmetry": 0.0, "isotope": "59Co", "quadrupole_coupling_size_MHz": 12.6, "highest_NQR_line_MHz": 2.7}, "Co2": {"Vzz_1e21_V_per_m2": -4.65, "asymmetry": 0.0, "isotope": "59Co", "quadrupole_coupling_size_MHz": 47.2, "highest_NQR_line_MHz": 10.1}, "Co3": {"Vzz_1e21_V_per_m2": -5.22, "asymmetry": 0.61, "isotope": "59Co", "quadrupole_coupling_size_MHz": 53.1, "highest_NQR_line_MHz": 10.9}, "Co4": {"Vzz_1e21_V_per_m2": -3.44, "asymmetry": 0.95, "isotope": "59Co", "quadrupole_coupling_size_MHz": 34.9, "highest_NQR_line_MHz": 6.76}, "Ga": {"Vzz_1e21_V_per_m2": -0.46, "asymmetry": 0.0, "Vzz_axis": "along c (towards a neighbouring Sc)", "isotope": "69Ga", "quadrupole_coupling_size_MHz": 1.91, "highest_NQR_line_MHz": 0.957}}}, "structure": {"cell": {"a": 4.853, "c": 23.635}, "sites": [["Sc", "3a", 0, 0, 0], ["Sc", "3a", 0, 0, 0.1281], ["Sc", "3a", 0, 0, 0.5081], ["Co", "3a", 0, 0, 0.3145], ["Co", "3a", 0, 0, 0.8155], ["Co", "9b", 0.1642, 0.8358, 0.8998], ["Co", "9b", 0.1671, 0.8329, 0.3976], ["Ga", "3a", 0, 0, 0.6307]], "relaxed_in": "r²SCAN", "starting_structure": "a calculated one from the Alexandria database"}, "ground_state": {"method": "r²SCAN", "program": "dft", "energy_above_hull_meV_per_atom": 29, "magnetic_order": "ferromagnetic"}, "notes_on_the_results": {"notes": ["By Löwdin's projections, Ga's p orbital along the axis of Vzz holds 0.95 electrons, and the two across it 0.96 each on average. These counts move charge from anions to cations, so they compare only between sites with like neighbours, and to about 0.03 electron. In our tests an imbalance of under 0.2 electron followed the gradient poorly.", "At Sc1, Sc2, Sc3, Co1, Co2, Co3 and Co4, a coarser mesh of k-points may change the gradient by up to a quarter, or by 0.04 × 10²¹ V/m² where it is small.", "Where the asymmetry is near 1, Vzz's sign and axis say little."]}, "run_times": {"this_property": ["r²SCAN single point with electric field gradients, 2 runs (12 atoms, spin-polarised): 56 s (500 k-points) and 2.0 min (1,323 k-points) on 16 vCPUs (AMD EPYC).", "r²SCAN single point (12 atoms, 784 k-points, spin-polarised): 58 s on 16 vCPUs (AMD EPYC).", "Together these used 63 vCPU-minutes."]}}